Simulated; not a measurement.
{"formula": "Li2PtBr6", "space_group": "P-31m", "property": "Bader charges", "method": {"name": "r²SCAN+rVV10, with Bader's analysis of the density", "program": "our DFT code", "known_error": "In our tests on over 100 crystals, our DFT code's and VASP's mean charges of an element differed by 0.01 e in the median, and by about 0.3 e at most, in perchlorates, where our DFT code's match a calculation with all the electrons."}, "notes": ["A Bader charge is not an oxidation state: in a salt it's usually smaller, and in an alloy it also counts how the atoms share the space.", "Our own script averages the atoms' charges, and gives any maximum of the density on a bond between two like atoms of a non-metal or metalloid to those atoms.", "The values leave out spin–orbit coupling.", "The remaining notes are on the crystal's structure and ground state.", "In our tests on compounds of Rh, Ir, Pd, Pt or Au with oxygen or a halogen, the gap in r²SCAN+rVV10 was typically 30 to 50% narrower than HSE06's, which may itself be too wide."], "values": {"mean_charges_e": {"Li": 0.9, "Pt": 0.67, "Br": -0.41}, "mean_basin_volumes_Å3": {"Li": 3.6, "Pt": 16.0, "Br": 34.2}}, "structure": {"cell": {"a": 6.504, "c": 6.27}, "sites": [["Li", "2c", "1/3", "2/3", 0], ["Pt", "1a", 0, 0, 0], ["Br", "6k", 0.3109, 0, 0.2313]], "relaxed_in": "r²SCAN+rVV10", "starting_structure": "a calculated one, made by putting other elements into a structure from the Materials Project or the Crystallography Open Database and relaxing it with the learned potential PET-OMat"}, "ground_state": {"method": "r²SCAN+rVV10", "program": "our DFT code", "energy_above_hull_meV_per_atom": 0, "magnetic_order": "none"}, "run_times": {"this_property": ["Our DFT code, r²SCAN+rVV10 single point with Bader charges (9 atoms, 192 k-points): 32 s on 4 vCPUs (Intel Xeon)."]}}